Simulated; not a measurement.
{"formula": "HfCo4As2", "space_group": "P4_2/mnm", "property": "magnetic ground state among collinear orders", "method": {"name": "r²SCAN", "program": "dft", "known_error": "On metals of V to Ni other than oxides and halides in our tests, it told rightly whether a magnet has a net moment or is an antiferromagnet in 82 of 96, made strong magnets' net moments 14% too large on average, and gave moments to 13 of 22 that have no magnetic order. Its competing phases and elements may have used any of our builds. Put on one zero, their energies agreed within 0.13 meV per atom in nine of ten, but about one magnetic run in fifty ended in another state."}, "notes": ["The moments are spins alone, and a site's is that within a sphere whose radius is about 0.4 of its atom's shortest bond.", "The values with spin–orbit coupling rest on a further run, with no atom moved and the spins started along c. All the others leave it out.", "r²SCAN puts the magnetic metals Cr, Fe and Co too low in energy beside many of their compounds, so one that has been made can seem unstable, most of all where that element is among its competing phases.", "Plain r²SCAN's moments in the antiferromagnetic metals that we tested were about right where the measured ones are large, but 1 to 2 μB too high where those are about 2 μB or less. Plain r²SCAN also gives moments, small or large, to many metals that have no magnetic order."], "caution": "Some of these results are doubtful; see the notes after them.", "structure": {"cell": {"a": 7.002, "c": 3.754}, "sites": [["Hf", "2a", 0, 0, 0], ["Co", "8i", 0.15, 0.5897, 0], ["As", "4f", 0.286, 0.286, 0]], "relaxed_in": "r²SCAN", "starting_structure": "a calculated one, made by putting other elements into a structure from the Materials Project or the Crystallography Open Database and relaxing it with the learned potential PET-OMat"}, "values": {"magnetic_order": "antiferromagnetic", "kind_of_order_is_decided_in_this_method": true, "net_moment_μB_per_formula_unit": 0.0, "site_moments_μB": {"Co": [1.55, -1.55, 1.5, -1.5]}, "with_spin_orbit": {"sizes_of_spin_moments_μB": {"Co": 1.52}}, "without_it_on_the_same_k_points": {"sizes_of_spin_moments_μB": {"Co": 1.52}}, "list_of_orders": [{"order": "the ground state's order (spins opposed in none of the Co–Co pairs at 2.47 Å, 1/10 at 2.57 Å and half at 4.33 Å)", "energy_meV_per_magnetic_atom": -3.6}, {"order": "parallel spins", "energy_meV_per_magnetic_atom": 0}, {"order": "spins opposed in none of the Co–Co pairs at 2.47 Å, 1/5 at 2.57 Å and all at 4.33 Å", "energy_meV_per_magnetic_atom": 29}, {"order": "spins opposed in 1/4 of the Co–Co pairs at 2.47 Å, 1/4 at 2.57 Å and half at 4.33 Å", "energy_meV_per_magnetic_atom": 71}, {"order": "spins opposed in all of the Co–Co pairs at 2.47 Å, 3/5 at 2.57 Å and none at 4.33 Å (1.1 μB on Co)", "energy_meV_per_magnetic_atom": 121}]}, "ground_state": {"method": "r²SCAN", "program": "dft", "energy_above_hull_meV_per_atom": 73}, "notes_on_the_results": {"notes": ["By their coarse meshes of k-points, the list's energies can be several meV off.", "Spins are parallel out to 2.55 Å, and opposed in half of the Co–Co pairs at 2.58 Å.", "This is the lowest state found from 19 collinear starts. The list's distances and energies, per Co, are from rougher runs with fewer k-points, on the structure relaxed from parallel spins. With the two compared states relaxed and with the full k-points, this state lies 10.5 meV per Co below parallel spins. The list leaves out further states, from +91 up.", "In its magnetic order, a distortion strains the crystal by up to 0.8% and shifts atoms by up to 0.02 Å, which is averaged out in the structure that is given."]}}